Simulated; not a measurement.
{"formula": "CeRu4P12", "space_group": "Im-3", "property": "the band gap in LAK, TASK, mTASK or HLE17, semilocal stand-ins for a hybrid", "method": {"name": "a meta-GGA made for gaps, starting from the crystal as relaxed in r²SCAN", "program": "VASP 6.6.1", "settings": {"functional": "TASK"}, "run_in": "TASK", "in_general": "Each meta-GGA is self-consistent on the ground state's structure and magnetic order, without spin–orbit coupling. Against measured gaps, our mean signed errors for s–p semiconductors and for insulators over 4.5 eV were: TASK +0.1 and −0.5 eV, mTASK +0.4 and +0.5, LAK −0.2 and −2.4, HLE17 −0.3 and −1.7, and r²SCAN −0.6 and −2.5. All were low for oxides with empty d shells, and TASK averaged −0.7 in oxides and fluorides. VASP gives the levels, and our own scripts find the band edges. Any check in GPAW calls Libxc through a wrapper of our own for LAK and HLE17, and makes some of its PAW files afresh.", "caveats": ["In an insulator, potentials of this kind put the f levels of Ce too near the Fermi level. So a real gap that involves them usually comes out too small, and is often missing where the shell holds electrons."]}, "notes": ["In an insulator, potentials of this kind put the f levels of Ce too near the Fermi level. So a real gap that involves them usually comes out too small, and is often missing where the shell holds electrons."], "values": {"band_gap_in_TASK_in_eV": 0.46, "excess_of_the_least_direct_gap_over_the_band_gap_in_TASK_in_eV": 0}, "structure": {"cell": {"a": 8.065}, "sites": [["Ce", "2a", 0, 0, 0], ["Ru", "8c", 0.25, 0.25, 0.25], ["P", "24g", 0, 0.1436, 0.3567]], "relaxed_in": "r²SCAN", "starting_structure": "a calculated one from the Materials Project"}, "notes_on_the_results": {"notes": ["Band gap in TASK, by VASP, on the structure and in the magnetic order that r²SCAN gave: 0.46 eV, direct. That is in the zone of the magnetic cell, which is twice as large as the crystal's primitive cell and folds its bands.", "Band gap in r²SCAN itself, by our DFT code in the ground state: 0.41 eV, indirect.", "Moments within atomic spheres in TASK: Ce 0.58 μB (r²SCAN has 0.69)."]}, "run_times": {"this_calculation": ["VASP, TASK ground state and band-edge search, including its r²SCAN start (34 atoms, 54 k-points, spin-polarised): 52 min on 16 vCPUs (AMD EPYC)."]}}